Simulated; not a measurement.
{"formula": "Bi6HgO4(AsO4)4", "space_group": "P-1", "property": "relaxed structure and formation energy", "method": {"name": "r²SCAN", "program": "dft", "known_error": "On oxides and halides in our tests, it missed measured formation enthalpies by 0.07 eV per atom and volumes by 1% on average. Its competing phases and elements may have used any of our builds. Put on one zero, their energies agreed within 0.13 meV per atom in nine of ten, but about one magnetic run in fifty ended in another state."}, "notes": ["A learned potential took the relaxation's first steps, and DFT finished it. No distortion of lower symmetry was looked for, except any that an order of spins or orbitals brings, so the crystal may be unstable against one.", "The values with spin–orbit coupling rest on a further run, with no atom moved. All the others leave it out. In our tests on four compounds of Pb, formation energies lay 0.12 eV per atom below measured enthalpies on average without the coupling, and 0.03 below with it.", "The hull is built from a list of measured and predicted phases of these elements, in the same method. Most of those were relaxed by a learned potential and then loosely by DFT, which in a few left the potential's cell as it was.", "Without spin–orbit coupling, which lowers free atoms of Tl, Pb, Bi and Po, the cohesive energy is too high.", "A label such as Bi1 counts that element's sites, in the structure's order.", "Our list of phases has no other structure of this formula, so none was compared.", "With spin–orbit coupling a gap in r²SCAN is usually too narrow, so it needn't be nearer the real one than the gap without."], "caution": "Some of these results are doubtful; see the notes after them.", "values": {"formation_energy_eV_per_atom": -1.364, "energy_above_hull_meV_per_atom": 0, "cohesive_energy_eV_per_atom": 4.02, "band_gap_eV": 3.36, "gap_is_direct": false, "least_direct_gap_eV": 3.41, "density_g_per_cm3": 7.67, "volume_Å3_per_atom": 14.49, "magnetic_order": "none", "formation_energy_with_spin_orbit_eV_per_atom": -1.266, "band_gap_with_spin_orbit_eV": 3.21, "least_direct_gap_with_spin_orbit_eV": 3.26, "dimensions_of_bonding": 3, "is_polar": false, "nearest_neighbours_Å": {"As–O": 1.69, "Bi–O": 2.1, "Hg–O": 2.2}, "neighbours": {"Bi1 and Bi2": "6 O (5 at 2.10 to 2.49 and 1 at 2.80 to 2.90 Å) [more O from 3.07 Å]", "Bi3": "8 O at 2.23 to 2.82 Å", "Hg": "6 O (2 at 2.20, 2 at 2.56 and 2 at 2.67 Å, the nearest two 180° apart) [2 more O at 2.94 Å]", "As1 and As2": "4 O at 1.69 to 1.71 Å [AsO₄ tetrahedron, angles 104 to 113°]", "O1, O8 and O10": "1 As at 1.69 to 1.70 Å and 2 Bi (1 at 2.27 to 2.38 and 1 at 2.80 to 2.90 Å)", "O2": "1 As at 1.71 Å, 1 Hg at 2.20 Å (As–O–Hg 116°) and 1 Bi at 2.56 Å", "O3 and O7": "1 As at 1.69 to 1.70 Å, 1 Bi at 2.32 to 2.49 Å and 1 Hg at 2.56 to 2.67 Å", "O4 and O5": "1 As at 1.69 to 1.70 Å and 2 Bi at 2.40 to 2.64 Å", "O6": "3 Bi (1 at 2.10, 1 at 2.23 and 1 at 2.28 Å)", "O9": "4 Bi (3 at 2.17 to 2.27 and 1 at 2.81 Å)"}, "shortest_distances_of_other_pairs_Å": {"Bi–Bi": 3.49, "Bi–Hg": 3.92}, "lowest_mixture_of_other_formulas": [{"formula": "BiAsO4", "space_group": "I4_1/a", "share_of_atoms": 0.739, "formation_energy_eV_per_atom": -1.43, "structure_is_from": "the Materials Project"}, {"formula": "Bi24O33(AsO4)2", "space_group": "P222", "share_of_atoms": 0.197, "formation_energy_eV_per_atom": -1.328, "structure_is_by_analogy": true}, {"formula": "HgO", "space_group": "Pnma", "share_of_atoms": 0.065, "formation_energy_eV_per_atom": -0.403, "structure_is_from": "the Materials Project"}], "energy_above_that_mixture_meV_per_atom": -20}, "structure": {"cell": {"a": 7.056, "b": 7.698, "c": 9.441, "alpha": 105.25, "beta": 95.53, "gamma": 111.57}, "sites": [["Bi", "2i", 0.1943, 0.712, 0.6728], ["Bi", "2i", 0.3469, 0.1346, 0.5142], ["Bi", "2i", 0.4348, 0.7868, 0.0723], ["Hg", "1a", 0, 0, 0], ["As", "2i", 0.0567, 0.2647, 0.7673], ["As", "2i", 0.3464, 0.396, 0.254], ["O", "2i", 0.0707, 0.8138, 0.4142], ["O", "2i", 0.1042, 0.8342, 0.1238], ["O", "2i", 0.1201, 0.2321, 0.2724], ["O", "2i", 0.1538, 0.5136, 0.8354], ["O", "2i", 0.2451, 0.1772, 0.7593], ["O", "2i", 0.3397, 0.9058, 0.8926], ["O", "2i", 0.3565, 0.3215, 0.0703], ["O", "2i", 0.3528, 0.6253, 0.3067], ["O", "2i", 0.4486, 0.9637, 0.6283], ["O", "2i", 0.4497, 0.6026, 0.6336]], "relaxed_in": "r²SCAN", "before_relaxation": {"source": "a guess, made by putting other elements into another crystal's structure, and relaxing or resizing it with learned potentials", "space_group": "P-1", "cell": {"a": 7.078, "b": 7.739, "c": 9.425, "alpha": 105.32, "beta": 95.49, "gamma": 111.48}, "sites": [["Bi", "2i", 0.1953, 0.7097, 0.6716], ["Bi", "2i", 0.3458, 0.1332, 0.5139], ["Bi", "2i", 0.4371, 0.7886, 0.0719], ["Hg", "1a", 0, 0, 0], ["As", "2i", 0.0577, 0.2635, 0.7681], ["As", "2i", 0.3443, 0.3961, 0.2548], ["O", "2i", 0.071, 0.8125, 0.4131], ["O", "2i", 0.1049, 0.836, 0.1239], ["O", "2i", 0.116, 0.238, 0.2738], ["O", "2i", 0.1587, 0.5117, 0.8359], ["O", "2i", 0.2421, 0.1717, 0.7585], ["O", "2i", 0.3412, 0.9033, 0.8916], ["O", "2i", 0.3518, 0.3163, 0.07], ["O", "2i", 0.3574, 0.627, 0.3055], ["O", "2i", 0.4463, 0.9624, 0.6278], ["O", "2i", 0.4547, 0.6063, 0.633]]}}, "notes_on_the_results": {"notes": ["Through its 6 O, Bi1 shares edges with 4 Bi, and corners with 1 Hg and 4 As. Through its 6 O, Bi2 shares a face with 1 Bi, edges with 3 Bi, and corners with 1 Bi (Bi–O–Bi 128°) and 4 As. Through its 8 O, Bi3 shares a face with 1 Bi, edges with 3 Bi, and corners with 1 Bi, 2 Hg and 5 As. Through its 6 O, Hg shares edges with 2 As, and corners with 6 Bi and 2 As. Through its 4 O, As1 shares corners with 7 Bi and 1 Hg. Through its 4 O, As2 shares an edge with 1 Hg, and corners with 6 Bi.", "The formation energy is relative to rhombohedral Bi, solid Hg, black As (not its usual form) and O₂ molecules.", "The relaxed crystal is itself among the listed phases, one built by analogy with a form of PbBi₆As₄O₂₀.", "No moments survive from a start with parallel spins.", "The band gap is indirect, from a point near k = (−0.22, 0.22, 0.17) to the zone-boundary point k = (0.5, −0.5, 0). The least direct gap lies at the zone-boundary point k = (0.5, −0.5, 0). Here k is in the reciprocal axes of the conventional cell.", "Its band edges weren't searched for again with spin–orbit coupling, so its gap with that may be too wide.", "Without spin–orbit coupling, a wide gap in r²SCAN of an oxide of Bi is typically within about 10% of the measured edge of absorption."]}, "run_times": {"relaxation_and_ground_state": ["The learned potential PET-MAD, first guess at the structure, which DFT may not use (31 atoms): 19 s on 4 vCPUs (AMD EPYC).", "r²SCAN single point, 2 runs (31 atoms): 26 s (24 k-points, spin-polarised) and 81 s (100 k-points) on 16 vCPUs (Intel Xeon).", "r²SCAN single point (31 atoms, 18 k-points): 23 s on 4 vCPUs (Intel Xeon).", "r²SCAN relaxation (31 atoms, 24 k-points, 7 steps): 33 s on 16 vCPUs (Intel Xeon).", "r²SCAN single point with band energies, 3 runs (31 atoms, 24 k-points): from 8 s (bands at 38 k-points) to 44 s (bands at 108 k-points) on 16 vCPUs, summing to 94 s.", "r²SCAN+SOC single point with band energies (31 atoms, 18 k-points, bands at 13 k-points): 40 s on 16 vCPUs (Intel Xeon).", "Together these used 76 vCPU-minutes."]}}